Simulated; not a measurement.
{"formula": "Sr3Ti2O7", "space_group": "I4/mmm", "property": "a calculation that gave no result", "of": {"calculation": "a search for hops in a learned potential", "settings": {"ion": "O", "by": "interstitial"}}, "method": {"name": "a search for hops in a learned potential, for the crystal as relaxed in r²SCAN", "program": "UPET 0.3.1, and the DFT code"}, "notes": ["The remaining notes are on the crystal's structure and ground state.", "The gap in r²SCAN is typically 20 to 30% too narrow, by our tests."], "structure": {"cell": {"a": 3.903, "c": 20.343}, "sites": [["Sr", "2a", 0, 0, 0], ["Sr", "4e", 0, 0, 0.1843], ["Ti", "4e", 0, 0, 0.4024], ["O", "2b", 0, 0, 0.5], ["O", "4e", 0, 0, 0.3065], ["O", "8g", 0, 0.5, 0.0961]], "relaxed_in": "r²SCAN", "starting_structure": "a measured one from the Crystallography Open Database"}, "ground_state": {"method": "r²SCAN", "program": "dft", "energy_above_hull_meV_per_atom": 0, "magnetic_order": "none"}, "notes_on_the_results": {"notes": ["No barrier is given for interstitial O, since the learned potential PET-MAD lets the extra O bond to another, as a neutral atom would and an ion wouldn't, so it may have missed the ion's own hops. So DFT had no sound path to calculate. The search ran in the learned potential PET-MAD, in a supercell of 108 atoms that repeats every 11.7 Å, with the crystal's lattice held. The interstitial and its saddles were then relaxed again in a cell of 216 atoms (13.1 Å), whose energies are given. The potential has no notion of charge. The interstitial can rest in several forms. Form A is at (0.00, 0.19, 0.30), with 1 Ti at 2.20 Å and 1 O at 1.45 Å. Form B, which is 0.14 eV higher, is at (0.00, 0.50, 0.25), with 4 Sr at 2.31 Å and 6 O at 2.65 to 3.03 Å. Form C, which is 0.77 eV higher, is at (0.32, 0.50, 0.01), with 1 Ti at 2.00 Å and 1 O at 1.45 Å. Energies are counted from the interstitial's lowest form. The interstitial's lowest hops are one from form A to form A, of 0.73 Å in the ac plane, with its saddle at 0.18 eV; one from form A to form A, of 3.18 Å, at 0.21 eV; one from form B to form B, of 2.75 Å along ⟨110⟩, at 0.82 eV; one from form A to form C, of 4.11 Å along ⟨101⟩, at 1.79 eV. Of 40 candidate hops, 6 were followed to a saddle, and 2 of those proved to be several hops in a row. As the potential relaxes them, without DFT, the hops that it followed to a saddle cross the crystal in the ab plane at 0.21 eV. That figure doesn't count as a value. Every barrier, place, length and energy here, but the perfect crystal's, comes from structures that the learned potential relaxed and DFT didn't. In the supercell the potential has 0.20 eV for the saddle that limits its own easiest path, and on the same structures, with no atom moved, a second potential, PET-OMat, has 0.23 eV."]}, "run_times": {"this_calculation": ["The learned potential PET-MAD, relaxations and nudged elastic bands for an interstitial's hops (109 atoms, at least 6 paths, minima and saddles relaxed again with 217 atoms): 2.0 h on 16 vCPUs (AMD EPYC)."]}}